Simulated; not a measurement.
{"formula": "Bi2Te3", "space_group": "R-3m", "property": "a calculation that gave no result", "of": "the electronic and static permittivities, Born charges and optical vibrations at Γ", "method": {"name": "the dielectric response, starting from the crystal as relaxed in PBE0", "program": "our DFT code", "in_general": "Perturbation theory gives the electronic permittivity and Born charges, without dispersion corrections. Where it can't take the ground state's functional, the crystal is relaxed in another. Harmonic vibrations give the ions' part. Against measurements, r²SCAN's electronic permittivity was typically 5% off (HSE06's 2%), at worst 31% high or 66% low, and the top frequency 3%. Across 120 crystals, r²SCAN's static permittivity was typically 4% off below 20, and 21% above. Our DFT code gives the electrons' response and force constants. A repeat uses VASP. Our own scripts take slopes where VASP gives only forces or Berry phases, impose symmetry and sum rules, find the modes, and apply Gonze and Lee's formulas."}, "notes": ["Its times may leave out other runs that it had begun."], "structure": {"cell": {"a": 4.385, "c": 32.779}, "sites": [["Bi", "6c", 0, 0, 0.3957], ["Te", "3a", 0, 0, 0], ["Te", "6c", 0, 0, 0.2192]], "relaxed_in": "PBE0", "starting_structure": "a measured one from the Crystallography Open Database"}, "notes_on_the_results": {"notes": ["It was stopped before it finished."]}, "run_times": {"this_calculation": ["Our DFT code, PBE0 DFPT Γ-point phonons with their ground state (5 atoms, 100 k-points): 74 min on 16 vCPUs (Intel Xeon).", "Our DFT code, r²SCAN DFPT Γ-point phonons with their ground state, 2 runs (5 atoms): 2.5 min (144 k-points) and 3.7 min (100 k-points) on 16 vCPUs (Intel Xeon).", "Our DFT code, PBE0 single point (5 atoms, 50 k-points): 18 s on 16 vCPUs (Intel Xeon).", "Our DFT code, PBE0 DFPT permittivity and Born charges with their ground state (5 atoms, 50 k-points): 3.4 min on 16 vCPUs (Intel Xeon).", "Our DFT code, PBE0 DFPT permittivity and Born charges with their ground state, unfinished (5 atoms, 256 k-points): 5.0 h on 16 vCPUs (AMD EPYC).", "Together these used 102 vCPU-hours."]}}